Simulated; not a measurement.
{"formula": "RbCeCl5", "space_group": "C2/c", "property": "band gap", "method": {"name": "HSE06, without phonons or spin–orbit coupling, but for the values that name the coupling", "program": "dft", "known_error": "In our three tests on gaps that end in an empty f level, HSE06 without spin–orbit coupling lay 0 to 1.1 eV above the measured optical gap."}, "notes": ["HSE06's band edges were sought on its k-mesh, at points where the ground state's bands lie at or near their edges, and where its own levels pointed to a narrower gap. So a place that symmetry doesn't fix is usually taken from those bands, and is only rough.", "The change that spin–orbit coupling makes to the gap is from HSE06 made self-consistent with it.", "Coordinates of k are in the reciprocal axes of the conventional cell."], "caution": "The crystal's structure or ground state is in some doubt; see the notes after the results.", "structure": {"cell": {"a": 11.637, "b": 7.299, "c": 11.083, "beta": 114.5}, "sites": [["Rb", "4e", 0, 0.5049, 0.25], ["Ce", "4a", 0, 0, 0], ["Cl", "4e", 0, 0.0311, 0.25], ["Cl", "8f", 0.1222, 0.3062, 1.0439], ["Cl", "8f", 0.2013, 0.1872, 0.6181]], "relaxed_in": "r²SCAN+rVV10", "starting_structure": "a calculated one from the Alexandria database"}, "values": {"band_gap_eV": 2.95, "gap_type": "indirect, but nearly direct", "valence_top_at": "near k = (0.56, 0.37, −0.13)", "conduction_bottom_at": "Γ", "least_direct_gap_eV": 2.96, "least_direct_gap_at": "zone-boundary point k = (0.5, 0.5, 0)", "band_gap_with_spin_orbit_eV": 2.79, "least_direct_gap_with_spin_orbit_eV": 2.81}, "ground_state": {"method": "r²SCAN+rVV10", "program": "dft", "energy_above_hull_meV_per_atom": 54, "band_gap_eV": 1.69, "magnetic_order": "none"}, "notes_on_the_results": {"notes": ["The remaining notes are on the crystal's structure and ground state.", "The crystal's relaxation moved far from the starting structure."]}, "run_times": {"this_property": ["HSE06 single point with band energies, 2 runs (14 atoms): 1.8 min (15 k-points, bands at 6 k-points) and 12 min (24 k-points, bands at 4 k-points) on 16 vCPUs (AMD EPYC).", "r²SCAN+SOC single point with band energies (14 atoms, 15 k-points, with a search for the band edges over many further k-points): 11 s on 16 vCPUs (AMD EPYC).", "HSE06+SOC single point with band energies (14 atoms, 15 k-points, bands at 4 k-points): 7.2 min on 32 vCPUs (Intel Xeon).", "r²SCAN single point (14 atoms, 24 k-points): 48 s on 4 vCPUs (Intel Xeon Platinum 8488C).", "r²SCAN single point (14 atoms, 96 k-points): 14 s on 16 vCPUs (AMD EPYC).", "r²SCAN single point with band energies, 3 runs (14 atoms, 24 k-points): from 22 s (bands at 21 k-points) to 35 s (bands at 79 k-points) on 4 vCPUs, summing to 90 s.", "Together these used 7.8 vCPU-hours."]}}